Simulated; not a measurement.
{"series": "Guests in place of Mo at the coincidence interface of tetragonal MoSi2(110) with N-terminated TiN(111)", "what_changes": "the guest", "about": "These values are gathered from the members' own records, and the series may have further members that aren't given here. A pair of members is compared in the methods that have both. The methods disagree on it if two put it in opposite orders, each by more than any stated margin, and it's otherwise too close to tell if one is within that margin. Signs are counted likewise. A percentage is null where the mean size is within the margin. Agreement between methods doesn't show that they're right.", "quantities": [{"quantity": "segregation energy, in eV: the guest's lowest form at the interface less its lowest in the bulk, so negative where it's bound", "methods_and_checks": [{"for": ["Al in place of Mo", "Si in place of Mo", "P in place of Mo", "S in place of Mo", "Cl in place of Mo", "Ti in place of Mo", "Cu in place of Mo"], "about": "r²SCAN relaxations, from a learned potential's search, with the other methods as single points on those structures, scaled to their own lattices. They're at 0 K, with one guest in a small periodic cell. A guest is kept to its named sort of site, in the bulk too, though it may prefer another. In our tests on 6 cases at interfaces, twice the area moved the lowest segregation energy by 0.04 eV on average (8% of the mean size, and at most 0.11 eV), and the change in the work of separation by 0.07 eV on average (8% of the mean size, and at most 0.18 eV). Harder searches on other potentials found a form over 0.05 eV lower, in the bulk or at the interface, in none of 20 random cases, and on the faces in 4 of 20. None of those tests had a compound wire or SiO2. The perfect crystal's energy, from which a segregation energy counts, is corrected to a cell of 432 sites, by a method's own change there, or else by that of r²SCAN (or RPBE, for RPBE+D4). In MoSi2 and WSi2 a defect's energy can converge slowly with the cell's size. So a weak binding's sign may differ at a lower coverage. Too few measurements could be compared to pass or fail our segregation energies at interfaces. Against the only one, a loosely measured enthalpy at Al's interface with Al₂O₃, r²SCAN bound the guest too weakly, by 57% of the measured size."}, {"for": ["Mn in place of Mo"], "about": "r²SCAN relaxations, from a learned potential's search, with the other methods as single points on those structures, scaled to their own lattices. They're at 0 K, with one guest in a small periodic cell. A guest is kept to its named sort of site, in the bulk too, though it may prefer another. In our tests on 6 cases at interfaces, twice the area moved the lowest segregation energy by 0.04 eV on average (8% of the mean size, and at most 0.11 eV), and the change in the work of separation by 0.07 eV on average (8% of the mean size, and at most 0.18 eV). Harder searches on other potentials found a form over 0.05 eV lower, in the bulk or at the interface, in none of 20 random cases, and on the faces in 4 of 20. None of those tests had a compound wire or SiO2. The perfect crystal's energy, from which a segregation energy counts, is corrected to a cell of 432 sites, by a method's own change there, or else by that of r²SCAN (or RPBE, for RPBE+D4). In MoSi2 and WSi2 a defect's energy can converge slowly with the cell's size. So a weak binding's sign may differ at a lower coverage. Too few measurements could be compared to pass or fail our segregation energies at interfaces. Against the only one, a loosely measured enthalpy at Al's interface with Al₂O₃, r²SCAN bound the guest too weakly, by 57% of the measured size."}], "members": [{"member": "Al in place of Mo", "r²SCAN": -4.31, "PBEsol": -3.96, "RPBE": -3.88}, {"member": "Si in place of Mo", "r²SCAN": -5.42, "PBEsol": -4.64, "RPBE": -4.8}, {"member": "P in place of Mo", "r²SCAN": -5.41, "PBEsol": -4.68, "RPBE": -4.69}, {"member": "S in place of Mo", "r²SCAN": -5.22, "PBEsol": -4.39, "RPBE": -4.55}, {"member": "Cl in place of Mo", "r²SCAN": -4.94, "PBEsol": -4.28, "RPBE": -4.5}, {"member": "Ti in place of Mo", "r²SCAN": -2.62, "PBEsol": -2.31, "RPBE": -2.32}, {"member": "Mn in place of Mo", "r²SCAN": -1.8, "RPBE": -1.17}, {"member": "Cu in place of Mo", "r²SCAN": -2.83, "PBEsol": -2.28, "RPBE": -2.43}], "agreement": {"margin": 0.05, "all methods": {"on_each_member's_sign": {"agree": 8, "disagree": 0}, "on_each_pair's_order": {"agree": 25, "disagree": 0, "too_close_to_tell": 3}}, "RPBE against r²SCAN": {"on_each_member's_sign": {"agree": 8, "disagree": 0}, "on_each_pair's_order": {"agree": 26, "disagree": 0, "too_close_to_tell": 2}, "mean_difference": 0.526, "mean_absolute_difference_as_percent_of_the_mean_size": 12.9, "mean_absolute_difference_in_changes_between_members_as_percent_of_their_mean_size": 10.8}, "PBEsol against r²SCAN": {"on_each_member's_sign": {"agree": 7, "disagree": 0}, "on_each_pair's_order": {"agree": 19, "disagree": 0, "too_close_to_tell": 2}, "mean_difference": 0.601, "mean_absolute_difference_as_percent_of_the_mean_size": 13.7, "mean_absolute_difference_in_changes_between_members_as_percent_of_their_mean_size": 18.0}}}, {"quantity": "change in the ideal work of separation, in eV for each guest, when the interface is parted into two free faces, with the guest on the face of the wire", "methods_and_checks": [{"for": ["Al in place of Mo", "Si in place of Mo", "P in place of Mo", "S in place of Mo", "Cl in place of Mo", "Ti in place of Mo", "Cu in place of Mo"], "about": "r²SCAN relaxations, from a learned potential's search, with the other methods as single points on those structures, scaled to their own lattices. They're at 0 K, with one guest in a small periodic cell. A guest is kept to its named sort of site, in the bulk too, though it may prefer another. In our tests on 6 cases at interfaces, twice the area moved the lowest segregation energy by 0.04 eV on average (8% of the mean size, and at most 0.11 eV), and the change in the work of separation by 0.07 eV on average (8% of the mean size, and at most 0.18 eV). Harder searches on other potentials found a form over 0.05 eV lower, in the bulk or at the interface, in none of 20 random cases, and on the faces in 4 of 20. None of those tests had a compound wire or SiO2. This sort missed its lab check, of the sign of a guest's effect on adhesion. With the guest in the lowest form that counted on either face, r²SCAN (in some cases r²SCAN+rVV10) had the right sign in 12 of 13 cases where it lowers a measured adhesion, and in 6 of 11 where it raises one (3 of 11 before we found values on oxides' faces unsound, and stopped counting them). With the guest kept on the wire's face those were 9 of 13 and 9 of 11. Most of the measurements are loose, and a bare face can be far more reactive than a real one."}, {"for": ["Mn in place of Mo"], "about": "r²SCAN relaxations, from a learned potential's search, with the other methods as single points on those structures, scaled to their own lattices. They're at 0 K, with one guest in a small periodic cell. A guest is kept to its named sort of site, in the bulk too, though it may prefer another. In our tests on 6 cases at interfaces, twice the area moved the lowest segregation energy by 0.04 eV on average (8% of the mean size, and at most 0.11 eV), and the change in the work of separation by 0.07 eV on average (8% of the mean size, and at most 0.18 eV). Harder searches on other potentials found a form over 0.05 eV lower, in the bulk or at the interface, in none of 20 random cases, and on the faces in 4 of 20. None of those tests had a compound wire or SiO2. This sort missed its lab check, of the sign of a guest's effect on adhesion. With the guest in the lowest form that counted on either face, r²SCAN (in some cases r²SCAN+rVV10) had the right sign in 12 of 13 cases where it lowers a measured adhesion, and in 6 of 11 where it raises one (3 of 11 before we found values on oxides' faces unsound, and stopped counting them). With the guest kept on the wire's face those were 9 of 13 and 9 of 11. Most of the measurements are loose, and a bare face can be far more reactive than a real one."}], "members": [{"member": "Al in place of Mo", "note": "A form on the faces that relaxed about 0.5 eV lower isn't counted, since in it the guest or a host's atom moved to the other element's site. The host's moves on the faces count from a stored cell, which moves by up to 1.1 Å with no guest. In r²SCAN, PBEsol and RPBE, on the faces, the cell without the guest is magnetic, and the guest can change its moments. So its faces are metastable, and the value of a guest that disturbs them is unsure by up to about 0.3 eV.", "r²SCAN": -1.0, "PBEsol": -1.48, "RPBE": -1.11}, {"member": "Si in place of Mo", "note": "The host's moves on the faces count from a stored cell, which moves by up to 1.1 Å with no guest. In r²SCAN, PBEsol and RPBE, on the faces, the cell without the guest is magnetic, and the guest can change its moments. So its faces are metastable, and the value of a guest that disturbs them is unsure by up to about 0.3 eV.", "r²SCAN": -1.78, "PBEsol": -2.39, "RPBE": -1.88}, {"member": "P in place of Mo", "note": "The host's moves on the faces count from a stored cell, which moves by up to 1.1 Å with no guest. In r²SCAN, PBEsol and RPBE, on the faces, the cell without the guest is magnetic, and the guest can change its moments. So its faces are metastable, and the value of a guest that disturbs them is unsure by up to about 0.3 eV.", "r²SCAN": -2.89, "PBEsol": -3.37, "RPBE": -2.9}, {"member": "S in place of Mo", "note": "A form on the faces that relaxed about 0.3 eV lower isn't counted, since in it the guest or a host's atom moved to the other element's site. The host's moves on the faces count from a stored cell, which moves by up to 1.1 Å with no guest. In r²SCAN, PBEsol and RPBE, on the faces, the cell without the guest is magnetic, and the guest can change its moments. So its faces are metastable, and the value of a guest that disturbs them is unsure by up to about 0.3 eV.", "r²SCAN": -3.59, "PBEsol": -4.05, "RPBE": -3.76}, {"member": "Cl in place of Mo", "note": "The host's moves on the faces count from a stored cell, which moves by up to 1.1 Å with no guest. In r²SCAN, PBEsol and RPBE, on the faces, the cell without the guest is magnetic, and the guest can change its moments. So its faces are metastable, and the value of a guest that disturbs them is unsure by up to about 0.3 eV.", "r²SCAN": -5.7, "PBEsol": -5.92, "RPBE": -5.69}, {"member": "Ti in place of Mo", "note": "A form on the faces that relaxed about 2.6 eV lower isn't counted, since in it the guest or a host's atom moved to the other element's site. The host's moves on the faces count from a stored cell, which moves by up to 1.1 Å with no guest. In r²SCAN, PBEsol and RPBE, on the faces, the cell without the guest is magnetic, and the guest can change its moments. So its faces are metastable, and the value of a guest that disturbs them is unsure by up to about 0.3 eV.", "r²SCAN": 0.97, "PBEsol": 0.67, "RPBE": 0.82}, {"member": "Mn in place of Mo", "r²SCAN": -0.61, "RPBE": -0.54}, {"member": "Cu in place of Mo", "note": "The host's moves on the faces count from a stored cell, which moves by up to 1.1 Å with no guest. In r²SCAN, PBEsol and RPBE, on the faces, the cell without the guest is magnetic, and the guest can change its moments. So its faces are metastable, and the value of a guest that disturbs them is unsure by up to about 0.3 eV.", "r²SCAN": -1.29, "PBEsol": -1.9, "RPBE": -1.56}], "agreement": {"margin": 0.05, "all methods": {"on_each_member's_sign": {"agree": 8, "disagree": 0}, "on_each_pair's_order": {"agree": 28, "disagree": 0}}, "RPBE against r²SCAN": {"on_each_member's_sign": {"agree": 8, "disagree": 0}, "on_each_pair's_order": {"agree": 28, "disagree": 0}, "mean_difference": -0.0912, "mean_absolute_difference_as_percent_of_the_mean_size": 5.0, "mean_absolute_difference_in_changes_between_members_as_percent_of_their_mean_size": 5.5}, "PBEsol against r²SCAN": {"on_each_member's_sign": {"agree": 7, "disagree": 0}, "on_each_pair's_order": {"agree": 21, "disagree": 0}, "mean_difference": -0.451, "mean_absolute_difference_as_percent_of_the_mean_size": 18.4, "mean_absolute_difference_in_changes_between_members_as_percent_of_their_mean_size": 6.8}}}]}